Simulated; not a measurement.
{"step": "C2H6* → C2H5* + H*", "face": "η₂-CuAl(001)", "about": "Part of a network of reactions for the thermal atomic layer deposition of CuAl on itself. The slab was cut from the crystal at rev-vdW-DF2's lattice (a = 12.064, b = 4.085, c = 6.914 Å), and is 11.3 Å thick, with its lowest 70% of atoms held and Al and Cu outermost. That cell is monoclinic, with β = 124.9°. In rev-vdW-DF2 it had the lowest surface energy of 43 endings of 6 low-index faces that aren't polar, each in its smallest cell, at chemical potentials midway between those of the film's equilibria with its two neighbouring solids. In rev-vdW-DF2's tests of this slab with Cl, CO and an adatom, a finer k-mesh than the energies' moved an energy of adsorption by up to 0.02 eV (1.6%), a wider cell (where the site was the same) by 0.01 eV (1.1%), and more held layers by 0.05 eV (3.6%), where the percentages are of those energies' mean size. The film is taken to be this form of the crystal, though it may grow in another, or be amorphous.", "method": "Plane-wave PAW DFT in our DFT code. rev-vdW-DF2 made the structures and vibrations, from starts that learned potentials proposed, and r²SCAN+rVV10, optB88-vdW and RPBE are single points on those structures. optB88-vdW is close kin to rev-vdW-DF2, so their agreement shows little, and RPBE has no dispersion, so it binds large fragments too weakly. A star marks what is adsorbed. Each fragment is alone in its cell on a clean face, where a film that grows is crowded and rough. Energies are electronic, with no zero-point energy unless they say so. The slab is Al60Cu55, with its lowest 80 atoms held, in a cell of 1.23 nm² by 30 Å, with a dipole correction. Its k-mesh is 2×2 shifted for structures and 3×3 shifted for energies, which are extrapolated from a Gaussian smearing of 0.2 eV. Each energy had a search for lower electronic states. rev-vdW-DF2's also tested for a magnet, and the other methods have spin only where it found one. Wavenumbers are with the slab held still, so by the reduced mass the stretch of a bond to one of its atoms is too low, by up to about half where that atom is much the lighter. Reactants and products are each at their lowest found, and apart, from runs that aren't among those timed here. Free molecules and solids were relaxed in rev-vdW-DF2 too, in cells and meshes of their own, and each method has one cutoff for them and the slab. Atoms count as bonded within 1.22 times the sum of their covalent radii plus 0.1 Å, and hollows of different stacking aren't told apart.", "search": "The learned potential PET-MAD began 18 scans and 40 guesses with the bonds half made, and refined the lowest, which it also tried at 24 other places. Another learned potential climbed from 32 copies of the lowest tops. DFT tried 3 of the lowest paths, and a lower one may exist. Moves between sites and conformers are taken to be faster than the step. One calculator jumped between all these structures, which is the likely cause of any warning on its trajectory's energy.", "known_errors": ["Against 15 barriers of small molecules on Ru, Rh, Ir and NiAl, derived from measurements (three are those of functionals that match molecular beams, one of them RPBE), the mean absolute error was 0.41 eV (46% of the mean size) in rev-vdW-DF2, 0.50 (55%) in r²SCAN+rVV10, 0.35 (39%) in optB88-vdW and 0.16 (18%) in RPBE. On average rev-vdW-DF2 put the 7 from the gas 0.56 eV (77%) too low, the 5 splittings on the surface 0.29 eV (31%) too low and the 3 recombinations 0.28 eV (22%) too high. In rev-vdW-DF2, 29 differences between them of over 0.2 eV (0.87 on average) were 58% off, and 86% had the right sign. So rev-vdW-DF2 missed our pass mark (0.2 eV and 25%, with differences under 50% off and 85% right in sign). RPBE met it. Trends between faces are barely tested. No measured case had a halogen, a precursor or a large ligand, or was on Mo or a silicide.", "A random 162 steps were searched again on PET-MAD alone, about three times as hard and from another seed. In rev-vdW-DF2 its top was over 0.1 eV lower (about 14% of a typical barrier) in 24, and that much higher in 11. Only 10 of the lower ones were converged saddles that lead to the products, and those were at most 0.5 eV lower.", "As a test of the program alone, VASP made r²SCAN+rVV10 single points on the same structures for 1099 steps of smaller fragments without spin. Its barriers differed from our DFT code's by a mean 0.004 eV (0.6% of their mean size), and by at most 0.03."], "outcome": "The top is a saddle that was converged on DFT's forces, with a negative curvature along its mode. DFT relaxations from its two sides gave the structures before and after it. Those could stop at 0.05 eV/Å, so either may be a shelf and no true minimum.", "top_above_the_reactants_eV": {"rev-vdW-DF2": 1.32, "r²SCAN+rVV10": 1.39, "optB88-vdW": 1.36, "RPBE": 1.57, "range": "0.25 eV, 18% of their mean size (0.07 eV without RPBE)"}, "top_above_the_free_molecule_eV": {"rev-vdW-DF2": 1.1, "r²SCAN+rVV10": 1.15, "optB88-vdW": 1.08, "RPBE": 1.68, "range": "0.60 eV, 48% of their mean size (0.07 eV without RPBE)", "signs": "agree"}, "reaction_energy_eV": {"rev-vdW-DF2": -0.07, "r²SCAN+rVV10": 0.01, "optB88-vdW": -0.16, "RPBE": 0.15, "range": "0.31 eV, of values near zero (0.17 eV without RPBE)", "signs": "differ, but only by RPBE's"}, "rates": {"about": "By transition-state theory, at kT/h over the highest in free energy of the top and the two sides, with no tunnelling, diffusion or count of equivalent paths. Where two fragments meet, a constant is per site, and is to be multiplied by both coverages. The adsorbate's atoms vibrate harmonically on a rigid slab, with imaginary modes and those under 50 cm⁻¹ raised to that, which understates the entropy of what is loosely bound.", "°C": [200, 300, 400], "forward": {"rev-vdW-DF2_zero_point_change_to_the_top_eV": -0.17, "rev-vdW-DF2_prefactor_over_the_top_at_300_°C_per_s": "1.2e+11", "log10_rate_constant_per_s": {"rev-vdW-DF2": [-1.2, 1.0, 2.5], "r²SCAN+rVV10": [-1.9, 0.4, 2.0], "optB88-vdW": [-1.5, 0.7, 2.3], "RPBE": [-3.8, -1.2, 0.6], "range": [2.6, 2.2, 1.9], "range_without_RPBE": [0.7, 0.6, 0.5]}}, "backward": {"rev-vdW-DF2_zero_point_change_to_the_top_eV": -0.03, "rev-vdW-DF2_prefactor_over_the_top_at_300_°C_per_s": "8.0e+12", "log10_rate_constant_per_s": {"rev-vdW-DF2": [-1.6, 1.0, 2.8], "r²SCAN+rVV10": [-1.5, 1.0, 2.8], "optB88-vdW": [-3.0, -0.2, 1.8], "RPBE": [-1.9, 0.7, 2.6], "range": [1.5, 1.2, 1.0], "range_without_RPBE": [1.5, 1.2, 1.0]}}, "from_the_gas": {"about": "Of an ideal gas that is trapped at every collision, and then either leaves or takes this step, on 15 sites a nm².", "collisions_per_site_and_s_at_10_Pa": [15000.0, 13000.0, 12000.0], "log10_chance_per_collision": {"rev-vdW-DF2": [-12.9, -11.0, -9.6], "r²SCAN+rVV10": [-13.4, -11.4, -10.0], "optB88-vdW": [-12.7, -10.8, -9.4], "RPBE": [-19.0, -16.0, -13.9], "range": [6.3, 5.2, 4.5], "range_without_RPBE": [0.7, 0.6, 0.6]}}}, "in_rev-vdW-DF2": {"apart": {"C2H6*": "no bond to the slab", "C2H5*": "C to 1 Al", "H*": "H to 1 Al"}, "along_the_path": {"before": {"eV_against_the_top_on_the_structures_mesh": -1.28, "parting_C1–H4_Å": 1.11, "bonded": "no bond to the slab"}, "top": {"eV_against_the_top_on_the_structures_mesh": 0.0, "parting_C1–H4_Å": 1.58, "bonded": "C to 1 Al; H to 1 Al and 1 Cu"}, "after": {"eV_against_the_top_on_the_structures_mesh": -0.89, "parting_C1–H4_Å": 2.66, "bonded": "C to 1 Al; H to 1 Al and 1 Cu"}}, "at_the_top": {"bonds_to_the_slab_Å": {"C1–Al(s)": [2.21], "H4–Al(s)": [1.75], "H4–Cu(s)": [1.82]}, "own_bonds_Å": {"C1–H2": 1.11, "C1–H3": 1.1, "C1–C5": 1.52, "C5–H6": 1.1, "C5–H7": 1.1, "C5–H8": 1.1}, "bader_charge_e": -0.58, "bader_charges_e": {"C1": -0.41, "H2": 0.01, "H3": 0.01, "H4": -0.19, "C5": 0.04, "H6": 0.01, "H7": -0.01, "H8": -0.04}, "work_function_eV": {"clean": 4.09, "with_it": 3.95}, "d_band_centre_of_the_bonded_atoms_when_clean_eV": -3.45, "largest_move_of_a_slab_atom_Å": 0.35, "wavenumbers_cm-1": "1170i 58 79 114 174 236 323 552 717 897 945 1000 1103 1193 1353 1372 1417 1430 1436 2852 2887 2953 2987 2992", "structure_Å": "C1 0.00 0.00 2.29; H2 -1.08 -0.23 2.20; H3 0.09 0.93 2.86; H4 1.20 0.37 1.33; C5 0.72 -1.17 2.94; H6 0.35 -1.37 3.95; H7 1.81 -1.00 3.00; H8 0.57 -2.10 2.36; Al(s) -0.07 0.46 0.13; Cu(s) 2.44 0.70 0.04"}}, "notes": ["In RPBE the reactant lies above the free molecule at this structure, so that method's rates here mean little.", "No barrier was sought between the gas and its adsorbed state."], "run_times": ["a search for a fragment's poses with the learned potential PET-MAD (123 atoms): 284 s on 16 vCPUs (AMD EPYC).", "a search for a step's saddles with the learned potential PET-MAD (123 atoms): 1,781 s on 16 vCPUs (AMD EPYC).", "rev-vdW-DF2 search for a saddle and its ends in our DFT code, with the learned potential PET-MAD choosing the steps (123 atoms): 1,009 s on 16 vCPUs (AMD EPYC).", "rev-vdW-DF2 relaxation of a slab in our DFT code (115 atoms): 109 s on 16 vCPUs (Intel Xeon).", "rev-vdW-DF2 single point on a slab in our DFT code, with a search for lower electronic states, 3 runs (115 to 123 atoms): 36 to 521 s each on 16 vCPUs (AMD EPYC).", "r²SCAN+rVV10 single point on a slab in our DFT code, with a search for lower electronic states, 2 runs (115 to 123 atoms): 228 to 319 s each on 16 vCPUs (AMD EPYC).", "optB88-vdW single point on a slab in our DFT code, with a search for lower electronic states, 2 runs (115 to 123 atoms): 89 to 135 s each on 16 vCPUs (AMD EPYC, Intel Xeon).", "RPBE single point on a slab in our DFT code, with a search for lower electronic states, 2 runs (115 to 123 atoms): 75 to 85 s each on 16 vCPUs (AMD EPYC).", "searches for saddles and their ends with a learned potential, and not DFT (123 atoms): 33 s on one shared H100.", "rev-vdW-DF2 force constants of an adsorbate by finite differences in our DFT code, 2 runs (123 atoms): 687 to 1,086 s each on 16 vCPUs (AMD EPYC, Intel Xeon)."]}